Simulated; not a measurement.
{"formula": "CeSi5", "space_group": "Immm", "property": "Bader charges", "method": {"name": "r²SCAN, with Bader's analysis of the density", "program": "our DFT code", "known_error": "In our tests on over 100 crystals, our DFT code's and VASP's mean charges of an element differed by 0.01 e in the median, and by about 0.3 e at most, in perchlorates, where our DFT code's match a calculation with all the electrons."}, "notes": ["Sites are numbered by element in the order of the structure's list, and are given only where an element's atoms differ by 0.05 e or more.", "A Bader charge is not an oxidation state: in a salt it's usually smaller, and in an alloy it also counts how the atoms share the space.", "Our own script averages the atoms' charges, and gives any maximum of the density on a bond between two like atoms of a non-metal or metalloid to those atoms.", "Electrons between the atoms, as in an electride, count as an atom's unless the density has a maximum there.", "The remaining notes are on the crystal's structure and ground state.", "r²SCAN leaves the 4f electron of trivalent Ce at the Fermi level, which can make an insulator a metal. A partly filled 4f shell has several states in r²SCAN, and a calculation can end in one that is up to 0.1 eV per atom above the lowest."], "caution": "The crystal's structure or ground state is in some doubt; see the notes after the results.", "structure": {"cell": {"a": 3.739, "b": 6.044, "c": 9.294}, "sites": [["Ce", "2a", 0, 0, 0], ["Si", "2d", 0.5, 0, 0.5], ["Si", "8l", 0, 0.195, 0.3278]], "relaxed_in": "r²SCAN", "starting_structure": "a calculated one from the Materials Project"}, "values": {"mean_charges_e": {"Ce": 1.37, "Si": -0.27}, "charges_of_unlike_sites_e": {"Si1": -0.2, "Si2": -0.29}, "mean_basin_volumes_Å3": {"Ce": 19.1, "Si": 17.2}}, "ground_state": {"method": "r²SCAN", "program": "our DFT code", "energy_above_hull_meV_per_atom": 154, "magnetic_order": "ferromagnetic", "kind_of_order_is_decided_in_this_method": false}, "notes_on_the_results": {"notes": ["The remaining notes are on the crystal's structure and ground state.", "The magnetic order is undecided, since the lowest states are too close to rank with confidence. DFT often gives a metal weak moments that the real one lacks, so this one's may not be real."]}, "run_times": {"this_property": ["Our DFT code, r²SCAN single point with Bader charges (6 atoms, 864 k-points, spin-polarised): 75 s on 4 vCPUs (AMD EPYC)."]}}